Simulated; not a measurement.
{"formula": "TlIn2I3", "space_group": "P2_1/m", "property": "relaxed structure and formation energy", "method": {"name": "r²SCAN+rVV10", "program": "our DFT code"}, "notes": ["A learned potential took the relaxation's first steps, and DFT finished it. No distortion of lower symmetry was looked for, except any that an order of spins or orbitals brings, so the crystal may be unstable against one.", "The values with spin–orbit coupling rest on a further run, with no atom moved. All the others leave it out. In our tests on six compounds, our DFT code and VASP differed by 0.01 eV per atom on average in the coupling's effect on the formation energy.", "The hull is built from a list of measured and predicted phases of these elements, in the same method. Most of those were relaxed by a learned potential and then loosely by DFT, which in a few left the potential's cell as it was.", "Without spin–orbit coupling, which lowers free atoms of Tl, Pb, Bi and Po, the cohesive energy is too high.", "A label such as In1 counts that element's sites, in the structure's order.", "The formation energy is relative to hcp Tl, fcc In and solid I₂.", "Our list of phases has no other structure of this formula, so none was compared.", "Without spin–orbit coupling, the gap in r²SCAN+rVV10 of a halide of Tl or Pb is typically about 10% too narrow.", "With spin–orbit coupling a gap in r²SCAN+rVV10 is usually too narrow, so it needn't be nearer the real one than the gap without."], "values": {"formation_energy_eV_per_atom": -0.586, "energy_above_hull_meV_per_atom": 3, "cohesive_energy_eV_per_atom": 2.59, "band_gap_eV": 1.79, "gap_is_direct": true, "least_direct_gap_eV": 1.79, "density_g_per_cm3": 6.11, "volume_Å3_per_atom": 36.89, "magnetic_order": "none", "formation_energy_with_spin_orbit_eV_per_atom": -0.548, "band_gap_with_spin_orbit_eV": 1.65, "least_direct_gap_with_spin_orbit_eV": 1.65, "dimensions_of_bonding": 3, "is_polar": false, "nearest_neighbours_Å": {"In–I": 3.13, "Tl–I": 3.38}, "neighbours": {"Tl": "7 I at 3.38 to 3.87 Å and 2 In at 3.54 Å", "In1": "5 I (1 at 3.13, 2 at 3.38 and 2 at 3.44 Å) and 2 Tl at 3.54 Å [2 more I at 4.05 to 4.09 Å]", "In2": "7 I (5 at 3.22 to 3.45 and 2 at 3.94 to 3.95 Å) and 2 In at 3.51 Å", "I1": "5 In (2 at 3.38, 2 at 3.45 and 1 at 3.94 Å) and 2 Tl at 3.38 and 3.80 Å", "I2": "3 In (1 at 3.13 and 2 at 3.44 Å) and 3 Tl (2 at 3.52 and 1 at 3.87 Å)", "I3": "3 In (1 at 3.22 and 2 at 3.44 Å) and 2 Tl at 3.46 Å"}, "lowest_mixture_of_other_formulas": [{"formula": "InI", "space_group": "Cmcm", "share_of_atoms": 0.667, "formation_energy_eV_per_atom": -0.522, "structure_is_from": "the Materials Project"}, {"formula": "TlI", "space_group": "Cmcm", "share_of_atoms": 0.333, "formation_energy_eV_per_atom": -0.724, "structure_is_from": "the Materials Project"}], "energy_above_that_mixture_meV_per_atom": 3}, "structure": {"cell": {"a": 6.818, "b": 4.804, "c": 13.616, "beta": 96.95}, "sites": [["Tl", "2e", 0.0837, 0.25, 0.2012], ["In", "2e", 0.29, 0.25, 0.8678], ["In", "2e", 0.3332, 0.25, 0.5341], ["I", "2e", 0.5718, 0.25, 0.2848], ["I", "2e", 0.7365, 0.25, 0.9539], ["I", "2e", 0.9092, 0.25, 0.6153]], "relaxed_in": "r²SCAN+rVV10", "before_relaxation": {"source": "a calculated one from the Alexandria database", "space_group": "P2_1/m", "cell": {"a": 6.979, "b": 5.009, "c": 13.731, "beta": 96.65}, "sites": [["Tl", "2e", 0.1042, 0.25, 0.2046], ["In", "2e", 0.2928, 0.25, 0.8705], ["In", "2e", 0.3238, 0.25, 0.5372], ["I", "2e", 0.5842, 0.25, 0.2862], ["I", "2e", 0.7418, 0.25, 0.955], ["I", "2e", 0.8986, 0.25, 0.6163]]}}, "notes_on_the_results": {"notes": ["Through its 7 I, Tl shares a face with 1 In, edges with 4 Tl and 9 In, and corners with 2 Tl and 6 In. Through its 5 I, In1 shares edges with 5 Tl and 5 In, and corners with 3 Tl and 4 In (In–I–In 135 to 153°). Through its 7 I, In2 shares faces with 1 Tl and 2 In, edges with 4 Tl and 5 In, and corners with 3 Tl and 6 In.", "The relaxed crystal is itself among the listed phases, one from Alexandria.", "No moments survive from a start with parallel spins.", "The band gap is direct, at a point near k = (0.5, 0.45, 0). Here k is in the reciprocal axes of the conventional cell."], "on_the_method": {"known_error": "On compounds with a large volume per atom in our tests, it missed measured formation enthalpies by 0.06 eV per atom and volumes by 1.7% on average. Its competing phases and elements may have used any of our builds. Put on one zero, their energies agreed within 0.13 meV per atom in nine of ten, but about one magnetic run in fifty ended in another state."}}, "run_times": {"relaxation_and_ground_state": ["The learned potential PET-MAD, first guess at the structure, which DFT may not use (12 atoms): 17 s on 4 vCPUs (AMD EPYC).", "Our DFT code, r²SCAN+rVV10 single point, 2 runs (12 atoms): 23 s (18 k-points) and 38 s (24 k-points, spin-polarised) on 4 vCPUs.", "Our DFT code, r²SCAN+rVV10 relaxation (12 atoms, 24 k-points, 8 steps): 24 s on 4 vCPUs (Intel Xeon 6975P-C).", "Our DFT code, r²SCAN+rVV10 relaxation (12 atoms, 80 k-points, 6 steps): 18 s on 16 vCPUs (AMD EPYC).", "Our DFT code, r²SCAN+rVV10 single point with band energies, 4 runs (12 atoms, 24 k-points): from 7 s (bands at 8 k-points) to 26 s (bands at 34 k-points) on 4 vCPUs, summing to 67 s.", "Our DFT code, r²SCAN+rVV10+SOC single point with band energies (12 atoms, 18 k-points, bands at 15 k-points): 27 s on 4 vCPUs (Intel Xeon 6975P-C).", "Our DFT code, r²SCAN+rVV10+SOC single point with band energies (12 atoms, 18 k-points, with a search for the band edges over many further k-points): 18 s on 16 vCPUs (AMD EPYC).", "Together these used 23 vCPU-minutes."]}}